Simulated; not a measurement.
{"formula": "Zr3Te2S4", "space_group": "P3m1", "property": "optical response and colour of a metal", "method": {"name": "r²SCAN+rVV10", "program": "dft", "known_error": "In our tests on 21 metals, its reflectance near 633 nm missed the measured one by 4 percentage points in the median, but by 19 to 28 in copper, TiN and AuAl₂, and in an earlier test by 38 in VN."}, "notes": ["The spectrum is that of independent particles, without local fields or spin–orbit coupling. The free electrons' damping isn't calculated, but taken as 0.1 eV. The transitions between bands are smeared by 0.1 eV, and their lifetimes, which would smooth peaks and dips, are left out.", "A reflectance is a flat surface's at normal incidence, and the colour is that of its mirror reflection in daylight. They and ε are means over polarisations. The film is free-standing and has that mean ε, and the sunlight is AM1.5G. The sphere is far smaller than the wavelength, and a value for a range is a mean over photon energy. The dip is the lowest clear local minimum from 390 to 750 nm, and its place is only rough.", "Local fields would change ε most for light polarised perpendicular to its layers."], "caution": "Some of these results are doubtful; see the notes after them.", "structure": {"cell": {"a": 3.773, "c": 18.615}, "sites": [["Zr", "1a", 0, 0, 0], ["Zr", "1a", 0, 0, 0.3061], ["Zr", "1a", 0, 0, 0.6511], ["Te", "1b", "1/3", "2/3", 0.4095], ["Te", "1b", "1/3", "2/3", 0.7543], ["S", "1b", "1/3", "2/3", 0.0751], ["S", "1c", "2/3", "1/3", 0.2356], ["S", "1c", "2/3", "1/3", 0.5801], ["S", "1c", "2/3", "1/3", 0.9246]], "relaxed_in": "r²SCAN+rVV10", "starting_structure": "a calculated one, made by putting other elements into a structure from the Materials Project or the Crystallography Open Database and relaxing it with the learned potential PET-OMat"}, "values": {"unscreened_plasma_energy_of_free_electrons_eV": null, "polarisation_of_plasmon_and_onset": "none, as they are those of the mean ε", "lowest_plasmon_eV": null, "interband_onset_eV": 0.61, "reflectance_percent": {"450 nm": 30, "550 nm": 28, "633 nm": 33, "650 nm": 36}, "permittivity_at_633_nm": {"ε1": 4.5, "ε2": 6.7}, "dip_in_reflectance": {"wavelength_nm": 520, "reflectance_percent": 28}, "interband_ε2": {"0.5 eV": 0.14, "0.75 eV": 3.9, "1 eV": 6.2, "1.25 eV": 11, "1.5 eV": 21, "2 eV": 6.5, "3 eV": 8.6, "5 eV": 7.9}, "colour_CIELAB": {"L*": 61, "a*": 5, "b*": -2, "C*": 5}, "sunlight_absorbed_by_an_opaque_piece_percent": 63, "daylight_through_a_10_nm_film_percent": 53, "width_of_hyperbolic_range_eV": 0.0, "absorption_of_a_small_sphere_in_water_um2_per_um3": {"400 to 700 nm": 14, "700 to 1350 nm": 3.3}, "mean_interband_ε2_from_800_to_2500_nm": 8.7}, "ground_state": {"method": "r²SCAN+rVV10", "program": "dft", "energy_above_hull_meV_per_atom": 14, "magnetic_order": "none"}, "notes_on_the_results": {"notes": ["In this method it is a semimetal, whose few free carriers depend on how the Fermi level is smeared. Their plasma energy comes out about 1.1 eV (1.3 across c and 0.2 along c), which is too rough to count as a value, and the plasmon gets none either.", "Up to 8 eV, the mean ε₂ of the transitions between bands has local peaks of 22 at 1.5 eV, 9.0 at 3.0 eV, 11 at 5.6 eV and 6.6 at 7.6 eV. It first reaches 1 at 0.61 eV.", "Between 0.5 and 5 eV, a small sphere of it in water absorbs with its most prominent peak at 1.92 eV, where its cross-section for each volume is 16 μm² per μm³ and ε is 0.33 + 7.2i for the polarisation that absorbs most. By 5 eV that cross-section has risen further, to 34. The sphere's plasmon needs ε₁ near −3.5 and a small ε₂.", "From 5.75 eV to 7.20 eV, ε₁ is negative for one polarisation and positive for another, and that is the widest of several such stretches. But to count as hyperbolic it has to be larger in size than ε₂ in both, and no such range is 0.05 eV wide. Within that stretch it comes nearest at 6.36 eV, where ε is −1.8 + 6.0i across c and 1.7 + 5.2i along c.", "The remaining notes are on the crystal's structure and ground state.", "The ground state's bands, in r²SCAN+rVV10, touch or overlap only slightly, and that functional can close a real gap.", "Spin–orbit coupling takes the ground state's density of states at the Fermi level from 0.12 to 0.15 per eV per atom."]}, "run_times": {"this_property": ["r²SCAN+rVV10 single point with independent-particle optics (9 atoms, 288 k-points, 126 bands, k·p interpolation between the k-points): 82 s on 4 vCPUs (AMD EPYC)."]}}